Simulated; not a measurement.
{"formula": "TiS3", "space_group": "Cmcm", "property": "Seebeck coefficient against doping and temperature", "of": {"carriers": "electrons"}, "method": {"name": "Boltzmann equation at a constant relaxation time, on HSE06's bands with spin–orbit coupling, as our own script fitted them to its levels and r²SCAN's", "program": "The DFT code and BoltzTraP2 26.3.1", "known_error": "In our tests on 16 doped crystals with gaps under 1 eV in r²SCAN, it missed 66 measured coefficients by 20 μV/K in the median, and nine in ten by under 70. Our checks add no k-points between the lines that a note describes, so a value can occasionally be off by several times what they show, above all where many bands cross near an edge, as in a supercell."}, "notes": ["Each mass is that of one parabolic band with as many electrons and the same conductivity or Seebeck coefficient. Those are of the electrons alone, and count the undoped crystal's own among them.", "The values without an axis are for grains of all orientations side by side.", "While one sign of carrier conducts, the coefficient depends on how the relaxation time changes with energy, and not on its length. The second set of values has scattering in proportion to the density of states, which in doped crystals missed measurements by more, nearly always falling short, and sometimes had the wrong sign.", "Doping only moves the Fermi level in the static crystal's bands, which is crude at 10²¹ per cm³. Phonon drag and polarons are left out, and whether the crystal can be so doped or so heated isn't calculated."], "caution": "Some of these results are doubtful; see the notes after them.", "values": {"net_doping_per_cm3": [1e+18, 1e+19, 1e+20, 1e+21], "seebeck_coefficient_microvolt_per_K": {"300 K": [-504, -308, -134, -37], "600 K": [-598, -400, -210, -73], "900 K": [-575, -456, -263, -108]}, "seebeck_coefficient_with_scattering_by_density_of_states_microvolt_per_K": {"300 K": [-452, -258, -91, 1], "600 K": [-543, -346, -161, -24], "900 K": [-491, -396, -205, -48]}, "seebeck_coefficient_by_axis_microvolt_per_K": {"a": {"300 K": [-500, -304, -130, -16], "600 K": [-586, -389, -197, -46], "900 K": [-409, -435, -244, -92]}, "b": {"300 K": [-487, -291, -107, -52], "600 K": [-560, -362, -170, -84], "900 K": [-556, -421, -231, -118]}, "c": {"300 K": [-508, -312, -139, -39], "600 K": [-604, -407, -217, -76], "900 K": [-615, -463, -270, -110]}}, "conductivity_over_relaxation_time_1e18_per_ohm_m_s": {"300 K": [0.035, 0.35, 3.4, 26], "600 K": [0.032, 0.32, 3.1, 25], "900 K": [0.033, 0.3, 2.9, 25]}, "conductivity_over_relaxation_time_by_axis_1e18_per_ohm_m_s": {"a": {"300 K": [0.019, 0.19, 1.8, 10], "600 K": [0.017, 0.16, 1.6, 9.7], "900 K": [0.017, 0.14, 1.4, 9.2]}, "b": {"300 K": [0.011, 0.11, 0.92, 3.4], "600 K": [0.0079, 0.078, 0.69, 3.6], "900 K": [0.0067, 0.061, 0.56, 3.7]}, "c": {"300 K": [0.075, 0.75, 7.4, 65], "600 K": [0.073, 0.72, 7.2, 63], "900 K": [0.074, 0.69, 6.8, 61]}}, "undoped_seebeck_coefficient_microvolt_per_K": {"600 K": 85, "900 K": 52}, "undoped_seebeck_coefficient_with_scattering_by_density_of_states_microvolt_per_K": {"600 K": 284, "900 K": 173}, "undoped_seebeck_coefficient_by_axis_microvolt_per_K": {"a": {"600 K": 617, "900 K": 433}, "b": {"600 K": -5, "900 K": -30}, "c": {"600 K": -295, "900 K": -180}}, "undoped_conductivity_over_relaxation_time_1e18_per_ohm_m_s": {"600 K": 0.00031, "900 K": 0.014}, "undoped_conductivity_over_relaxation_time_by_axis_1e18_per_ohm_m_s": {"a": {"600 K": 0.00036, "900 K": 0.016}, "b": {"600 K": 6.9e-05, "900 K": 0.0026}, "c": {"600 K": 0.00049, "900 K": 0.025}}, "undoped_carriers_of_each_sign_per_cm3": {"600 K": 4300000000000000.0, "900 K": 2.2e+17}, "fermi_level_above_the_conduction_band_bottom_eV": {"300 K": [-0.09, -0.02, 0.06, 0.29], "600 K": [-0.23, -0.11, 0.03, 0.28], "900 K": [-0.39, -0.22, -0.03, 0.26]}, "conductivity_mass_in_electron_masses": {"300 K": [0.81, 0.81, 0.84, 1.1], "600 K": [0.87, 0.87, 0.9, 1.1], "900 K": [0.95, 0.95, 0.97, 1.1]}, "seebeck_mass_in_electron_masses": {"300 K": [1.1, 1.1, 1.1, 1.2], "600 K": [1.1, 1.1, 1.1, 1.3], "900 K": [1.2, 1.2, 1.2, 1.3]}, "highest_power_factor_over_relaxation_time_1e10_W_per_m_K2_s": {"300 K": 6.0, "600 K": 16, "900 K": 29}, "doping_at_that_power_factor_per_cm3": {"300 K": 1e+20, "600 K": 3e+20, "900 K": 1e+21}, "seebeck_coefficient_at_that_power_factor_microvolt_per_K": {"300 K": -129, "600 K": -143, "900 K": -108}, "gap_of_these_bands_eV": 1.0}, "structure": {"cell": {"a": 4.993, "b": 17.749, "c": 3.404}, "sites": [["Ti", "4c", 0, 0.175, 0.25], ["S", "4c", 0, 0.7253, 0.25], ["S", "8g", 0.204, 0.9095, 0.25]], "relaxed_in": "r²SCAN+rVV10", "starting_structure": "a calculated one from the Alexandria database"}, "ground_state": {"method": "r²SCAN+rVV10", "program": "dft", "energy_above_hull_meV_per_atom": 5, "magnetic_order": "none"}, "notes_on_the_results": {"notes": ["The bands are r²SCAN's, corrected by a fit to HSE06's own levels at 58 k-points. Near the edges the fit misses a point that is left out of it by about 5 meV, on average.", "The bands have a gap of 1.00 eV, against a gap of 0.41 eV in r²SCAN with spin–orbit coupling.", "Within 0.3 eV of their bottom, the conduction bands have minima at the zone-boundary point k = (0, 1, 0) (one valley) and at a point near k = (0.52, 0, 0) (2 valleys, 0.28 eV higher). Here k is in the reciprocal axes of the conventional cell. Valleys with a barrier of under 15 meV between them count as one. Where two bands cross, the interpolation can make the crossing look like a valley.", "The sums count the calculated bands' states within 1.2 eV of the band edges, with BoltzTraP2's limit on the Fermi function's argument (fd._FD_XMAX) set to 60. For the second set, our script finds the mean squared velocity at each energy in bins of 0.005 meV, on up to eight randomly shifted k-meshes.", "BoltzTraP2 interpolated the bands from 303 k-points that symmetry leaves distinct, and misses further points near the edges by about 1 meV. The crystal's lattice planes lie up to 8.9 Å apart, so each k-point near a band edge was put on a line of 16 across the zone, at right angles to those planes. As a check, the sums were repeated with lines of half as many, and with a Fourier series that is smoother from one line to the next, each time with other random shifts. That changes the given tables of Seebeck coefficients and conductivities by 3% or less, with a coefficient's size taken as at least 86 μV/K and at most 500.", "The undoped crystal's own electrons and holes change the coefficient by 10 μV/K or more up to 10¹⁸ per cm³ at 900 K, and the second set's often at heavier doping and lower temperature too. Those values hang on the gap, and on giving electrons and holes the same relaxation time.", "The undoped values hang on the gap, and the coefficient above all on the assumption that electrons and holes have the same relaxation time. At 600 K they hold only for a perfect crystal, since a real one's defects can outnumber so few carriers. At 300 K so few carriers cross the gap that they aren't given.", "The highest power factor is sought among the dopings of 10¹⁷ to 10²¹ per cm³ that give the coefficient the carriers' own sign, and leave the Fermi level within 0.5 eV of the gap. At 900 K it is still rising at one of those limits.", "The remaining notes are on the crystal's structure and ground state.", "The crystal lies 5 meV per atom above another structure of this formula, a measured one (COD 1520546) in space group P2_1/m.", "In r²SCAN+rVV10, a gap as narrow as this crystal's is often half the real one, or less."]}, "run_times": {"this_property": ["r²SCAN single point, 2 runs (8 atoms): 6 s (60 k-points) and 8 s (288 k-points) on 4 vCPUs (AMD EPYC).", "r²SCAN single point with band energies, 3 runs (8 atoms, 160 k-points): from 9 s (bands at 25 k-points) to 14 s (bands at 166 k-points) on 4 vCPUs (AMD EPYC), summing to 32 s.", "r²SCAN+SOC single point with band energies, 4 runs (8 atoms, 120 k-points): from 7 s (bands at 16 k-points) to 14 s (bands at 88 k-points) on 16 vCPUs (AMD EPYC), summing to 46 s.", "r²SCAN+SOC single point with band energies, 2 runs (8 atoms, 120 k-points, bands at 2 k-points): 12 to 14 s each on 4 vCPUs (AMD EPYC).", "Gaussian-process model of a hybrid's correction to the bands, 3 runs: 2 s each on 4 vCPUs (AMD EPYC), summing to 6 s.", "HSE06+SOC single point with band energies, 2 runs (8 atoms, 48 k-points, light settings): 65 s (bands at 23 k-points) and 66 s (bands at 19 k-points) on 16 vCPUs (AMD EPYC).", "r²SCAN+SOC single point with band energies (8 atoms, 120 k-points, bands at 122 k-points): 31 s on 16 vCPUs (Intel Xeon).", "BoltzTraP2, band interpolation and Boltzmann transport, 3 runs (8 atoms, 9 bands): from 16 s to 22 s (both of those: 303 irreducible k-points) on 4 vCPUs (AMD EPYC), summing to 57 s.", "BoltzTraP2, band interpolation and search for valleys (8 atoms, 9 bands, 187 irreducible k-points): 6 s on 4 vCPUs (AMD EPYC).", "Together these used 65 vCPU-minutes."]}}